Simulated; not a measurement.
{"fragment": "SiCl2SiCl3", "formula": "Si2Cl5", "covered_by": "N*, 9 in the cell, or 7.3 a nm²", "face": "tetragonal MoSi₂(112)", "about": "Part of a network of reactions for the thermal atomic layer deposition of MoSi2 on itself. The slab was cut from the crystal at rev-vdW-DF2's lattice (a = 3.215, c = 7.867 Å), and is 8.3 Å thick, with its lowest 57% of atoms held and Si outermost. In rev-vdW-DF2 it had the lowest surface energy of 19 endings of 9 low-index faces that aren't polar, each in its smallest cell, at chemical potentials midway between those of the film's equilibria with its two neighbouring solids. In rev-vdW-DF2's tests of this slab with Cl, CO and an adatom, a finer k-mesh than the energies' moved an energy of adsorption by up to 0.02 eV (1.8%), a wider cell (where the site was the same) by 0.03 eV (2.3%), and more held layers by 0.09 eV (7.4%), where the percentages are of those energies' mean size. Its outer atoms shift off their symmetric places, in patterns that lie within 0.02 eV a cell of one another. The film is taken to be this form of the crystal, though it may grow in another, or be amorphous.", "method": "Plane-wave PAW DFT in our DFT code. rev-vdW-DF2 made the structures and vibrations, from starts that learned potentials proposed, and r²SCAN+rVV10, optB88-vdW and RPBE are single points on those structures. optB88-vdW is close kin to rev-vdW-DF2, so their agreement shows little. RPBE has no dispersion, so it binds large fragments too weakly, to the slab and to each other. A star marks what is adsorbed. Energies are electronic, with no zero-point energy unless they say so. PET-MAD ran with D3 dispersion. The slab is Mo24Si60, with its lowest 48 atoms held, in a cell of 1.24 nm² by 27.5 Å, with a dipole correction. Its k-mesh is 2×2 shifted for structures and 3×3 for energies, which are extrapolated from a Gaussian smearing of 0.2 eV. Each energy had a search for lower electronic states. rev-vdW-DF2's also tested for a magnet, and the other methods have spin only where it found one. In a bond or a structure the slab's atoms are marked (s) and the layer's (l), and z is from the slab's highest atom under the layer alone. Atoms count as bonded within 1.22 times the sum of their covalent radii plus 0.1 Å, and hollows of different stacking aren't told apart. Wavenumbers are with the slab held still, so by the reduced mass the stretch of a bond to one of its atoms is too low, by up to about half where that atom is much the lighter. The layer is held still too, so the stretch of a heavy atom's bond to one of its light atoms can be several times too low. The layer's copies are spectators, and whatever the equation names is added to them. Every structure has that same count, which stay whole on the slab but are arranged anew, and its energy is taken against the layer alone, as its own search arranged it, which needn't be the lowest way. What is added can squeeze the spectators into the rest of a small cell, which can cost more than on a wide face at this coverage. Only a metal atom that is added, bare or in a complex, may bond to spectators, and not if one of its ligands is their like. Any other bond to one counts as another species, and so as another step. Whether such a layer would form, or last at a process's temperature, isn't tested here.", "the_layer_alone_in_rev-vdW-DF2": {"copies_by_their_bonds": {"N to 1 Mo and 2 Si": 7, "N to 3 Si": 2}, "it_rebuilds_the_face": "It moves atoms of the slab by up to about 1.4 Å."}, "known_errors": ["Against 9 binding energies of H, O and small molecules on Ru, Rh and Ir, derived from measurements, the mean absolute error was 0.33 eV (29% of the mean size) in rev-vdW-DF2, 0.49 (43%) in r²SCAN+rVV10, 0.33 (29%) in optB88-vdW and 0.29 (25%) in RPBE. In rev-vdW-DF2, all of them were too strong. RPBE's error is mostly that of NH₃ and two alkanes, which it binds too weakly or not at all. In rev-vdW-DF2, 7 differences between them of over 0.2 eV (0.61 on average) were 25% off, and 100% had the right sign. So rev-vdW-DF2 missed our pass mark (0.2 eV and 25%, with differences under 50% off and 85% right in sign). Trends between faces are barely tested. No measured case had a halogen, a precursor or a large ligand, or was on Mo or a compound.", "That check is of clean faces. Among spectators only two values were checked, water's binding among O on Ru and CO's barrier to burning among O on Rh (with 0.44 of a layer, against the measured 0.5), and the mean absolute error was 0.18 eV (20% of the mean size) in rev-vdW-DF2, 0.33 (37%) in r²SCAN+rVV10, 0.18 (21%) in optB88-vdW and 0.27 (30%) in RPBE. These are too few for a pass.", "A lower arrangement may exist. A fragment that is no step's reactant has seldom had such a start.", "Of 161 random states and tops on covered faces, a search twice as long from another seed found one lower by over 0.1 eV for 29 (18%), by 1.12 eV at most, and only a higher one for 25. It found one for 1 of the 2 that had none.", "In 14 random cases with no spin in the narrower cells, VASP's r²SCAN+rVV10 gave the saddles' heights over their two ends within 0.008 eV of this program's on average (1.0% of their mean size), and 0.04 eV at worst."], "search": "The learned potential PET-MAD relaxed 68 starts, and then 32 changes to the lowest. Some were set aside, as it broke up (6 starts); it bonded to a spectator (5 starts). Another learned potential relaxed the lowest again. DFT relaxed 5 of the proposed structures.", "reaction": "5 HCl(g) + 2 SiH4(g) → SiCl2SiCl3* + 6.5 H2(g)", "its_energy_eV": {"covered": {"rev-vdW-DF2": -5.07, "r²SCAN+rVV10": -5.18, "optB88-vdW": -5.39, "RPBE": -3.26, "range": "2.13 eV, 45% of their mean size (0.32 eV without RPBE)", "signs": "agree"}, "clean": {"rev-vdW-DF2": -5.35, "r²SCAN+rVV10": -5.53, "optB88-vdW": -5.61, "RPBE": -3.76}}, "rise_from_the_clean_face_eV": {"rev-vdW-DF2": 0.27, "r²SCAN+rVV10": 0.34, "optB88-vdW": 0.22, "RPBE": 0.5, "range": "0.28 eV, 84% of their mean size (0.12 eV without RPBE)", "signs": "agree"}, "in_rev-vdW-DF2": {"bonded": "Si to 1 Si", "bonded_on_the_clean_face": "Si to 1 Si", "bonds_to_the_slab_Å": {"Si2–Si(s)": [2.36]}, "own_bonds_Å": {"Cl1–Si2": 2.08, "Si2–Cl3": 2.09, "Si2–Si4": 2.36, "Si4–Cl5": 2.05, "Si4–Cl6": 2.06, "Si4–Cl7": 2.05}, "bader_charge_e": -0.19, "bader_charges_e": {"Cl1": -0.72, "Si2": 1.34, "Cl3": -0.71, "Si4": 2.06, "Cl5": -0.72, "Cl6": -0.72, "Cl7": -0.72}, "work_function_eV": {"the_layer_alone": 5.13, "with_it": 5.39}, "wavenumbers_cm-1": "16 26 30 35 47 72 85 95 106 120 139 173 185 200 268 368 471 517 542 560 571", "to_the_nearest_spectators_Å": ["Si2–N(l) 3.00", "Cl6–N(l) 3.37", "Si2–N(l) 3.53"], "structure_Å": "Cl1 0.00 0.00 2.67; Si2 0.01 -2.00 2.11; Cl3 -1.83 -2.86 2.62; Si4 1.60 -3.22 3.37; Cl5 1.09 -5.21 3.44; Cl6 3.40 -3.04 2.39; Cl7 1.80 -2.51 5.28; Si(s) 0.69 -2.28 -0.13; N(l) 0.55 -4.03 -0.03; N(l) 5.76 -2.49 0.05; N(l) -2.53 -0.75 0.01"}, "doubts": ["Some of these results are doubtful; see the notes after them."], "notes_on_the_results": {"doubts": ["SiCl2SiCl3*, with the layer, moves an atom of the slab by about 1.36 Å, so it doesn't simply lie on the face as that was cut."]}, "run_times": ["a search for a fragment's layers with the learned potential PET-MAD (102 atoms): 1,936 s on 16 vCPUs (AMD EPYC).", "anneals by molecular dynamics, and relaxations with a learned potential, and not DFT (93 atoms): 38 s on one shared H100.", "relaxations with a learned potential, and not DFT, 2 runs (93 to 100 atoms): 1 to 2 s each on one shared H100.", "rev-vdW-DF2 relaxation of a slab in our DFT code, 9 runs (93 to 100 atoms): 66 to 574 s each on 16 vCPUs (AMD EPYC, Intel Xeon).", "rev-vdW-DF2 single point on a slab in our DFT code, with a search for lower electronic states, 5 runs (93 to 100 atoms): 23 to 893 s each on 16 vCPUs (AMD EPYC, Intel Xeon).", "a search for a fragment's poses with the learned potential PET-MAD (91 atoms): 530 s on 16 vCPUs (AMD EPYC).", "a search for a fragment's poses among spectators with the learned potential PET-MAD (100 atoms): 343 s on 16 vCPUs (AMD EPYC).", "r²SCAN+rVV10 single point on a slab in our DFT code, with a search for lower electronic states, 2 runs (93 to 100 atoms): 385 to 419 s each on 16 vCPUs (Intel Xeon).", "optB88-vdW single point on a slab in our DFT code, with a search for lower electronic states, 2 runs (93 to 100 atoms): 43 to 74 s each on 16 vCPUs (AMD EPYC, Intel Xeon).", "RPBE single point on a slab in our DFT code, with a search for lower electronic states, 2 runs (93 to 100 atoms): 37 to 85 s each on 16 vCPUs (AMD EPYC, Intel Xeon).", "rev-vdW-DF2 force constants of an adsorbate by finite differences in our DFT code, 2 runs (100 atoms): 476 to 643 s each on 16 vCPUs (AMD EPYC, Intel Xeon)."]}